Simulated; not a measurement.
{"formula": "V2MoRu", "space_group": "Fm-3m", "property": "plasma frequency and Fermi velocity", "method": {"name": "r²SCAN", "program": "The DFT code and BoltzTraP2 26.3.1", "known_error": "In our tests on 28 metals, its plasma frequencies missed the measured ones by 13% in the median and were mostly too high, most of all in the magnets Fe and FeSn, at 1.7 and 2.6 times the measured."}, "notes": ["BoltzTraP2 interpolated the bands from 15180 irreducible k-points. The sums over the Fermi surface are at 300 K, without spin–orbit coupling. The plasma frequency is Drude's, unscreened. All electrons are taken to have one mean free path λ, which isn't calculated. Correlations that make electrons heavier are left out."], "structure": {"cell": {"a": 6.037}, "sites": [["V", "8c", 0.25, 0.25, 0.25], ["Mo", "4a", 0, 0, 0], ["Ru", "4b", 0.5, 0.5, 0.5]], "relaxed_in": "r²SCAN", "starting_structure": "a calculated one from the Materials Project"}, "values": {"plasma_frequency_eV": 3.91, "rms_fermi_velocity_1e5_m_per_s": 4.64, "resistivity_times_mean_free_path_1e-16_ohm_m2": 16.8}, "ground_state": {"method": "r²SCAN", "program": "dft", "energy_above_hull_meV_per_atom": 0, "magnetic_order": "none"}, "notes_on_the_results": {"notes": ["On their own k-mesh, these sums have 0.37 states per eV and atom at the Fermi level."]}, "run_times": {"this_property": ["r²SCAN single point with band energies, 6 runs (4 atoms, 9×9×9 k-mesh): from 5 s (bands at 120 k-points) to 17 s (bands at 752 k-points) on 4 vCPUs, summing to 61 s.", "BoltzTraP2, band interpolation and Boltzmann transport, 5 runs (4 atoms): from 6 s (5 bands, 56 irreducible k-points) to 63 s (6 bands, 2,024 irreducible k-points) on 4 vCPUs (AMD EPYC), summing to 1.8 min.", "BoltzTraP2, band interpolation and Boltzmann transport, 2 runs (4 atoms, 6 bands): 7.1 min (5,456 irreducible k-points) and 42 min (15,180 irreducible k-points) on 32 vCPUs.", "r²SCAN single point with band energies, 4 runs (4 atoms, 9×9×9 k-mesh, bands at 320 k-points): 9 s each on 4 vCPUs (AMD EPYC), summing to 36 s.", "r²SCAN single point with band energies, 11 runs (4 atoms, 9×9×9 k-mesh): from 8 s (bands at 1,819 k-points) to 12 s (bands at 2,168 k-points) on 16 vCPUs (AMD EPYC), summing to 1.8 min.", "Together these used 27 vCPU-hours."]}}